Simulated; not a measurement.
{"formula": "AlTe", "space_group": "R-3m", "property": "electric field gradients and quadrupole couplings", "method": {"name": "r²SCAN+rVV10", "program": "dft", "known_error": "In our tests on 74 crystals, 83 quadrupole couplings of various elements lay typically 10% from the measured ones, and within 25% four times in five, though small ones can be far off."}, "notes": ["The gradients are for atoms at rest. Vzz is the tensor's principal value of largest size. A coupling is the size of eQVzz/h, for the isotope's tabulated quadrupole moment Q (Stone, IAEA, INDC(NDS)-0833, 2021).", "Spin–orbit coupling is left out, which can move the gradients at and beside Te. In our tests it moved some heavy elements' by next to nothing, and Bi's in Bi₂Se₃ by over half.", "The remaining notes are on the crystal's structure and ground state.", "The gap in r²SCAN+rVV10 is typically 20 to 30% too narrow, by our tests."], "structure": {"cell": {"a": 4.095, "c": 25.916}, "sites": [["Al", "6c", 0, 0, 0.0492], ["Te", "6c", 0, 0, 0.2356]], "relaxed_in": "r²SCAN+rVV10", "starting_structure": "a guess, made by putting other elements into a known structure and scaling its cell"}, "values": {"sites": {"Al": {"Vzz_1e21_V_per_m2": -3.48, "asymmetry": 0.0, "Vzz_axis": "along c (towards a neighbouring Al)", "isotope": "27Al", "quadrupole_coupling_size_MHz": 12.3, "highest_NQR_line_MHz": 3.7}, "Te": {"Vzz_1e21_V_per_m2": -14.4, "asymmetry": 0.0}}}, "ground_state": {"method": "r²SCAN+rVV10", "program": "dft", "energy_above_hull_meV_per_atom": 4, "magnetic_order": "none"}, "notes_on_the_results": {"notes": ["By Löwdin's projections, Al's p orbital along the axis of Vzz holds 0.79 electrons, and the two across it 0.55 each on average. These counts move charge from anions to cations, so they compare only between sites with like neighbours, and to about 0.03 electron. In our tests such counts followed large changes of a gradient, but not always those of about 10%."]}, "run_times": {"this_property": ["r²SCAN+rVV10 single point with electric field gradients (4 atoms, 392 k-points): 11 s on 4 vCPUs (Intel Xeon).", "r²SCAN+rVV10 single point (4 atoms, 392 k-points): 10 s on 4 vCPUs (Intel Xeon).", "Together these used 84 vCPU-seconds."]}}